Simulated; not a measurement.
{"film": "amorphous Ga–Zn oxide (Ga:Zn = 5:1)", "defect": "an oxygen vacancy", "method": "Plane-wave PAW DFT in VASP 6.6.1, with the potentials In_d, Ga_d_GW, Zn, O and H, at 450 eV, in a periodic amorphous cell of about 72 metal atoms, made self-consistent at the one k-point (¼, ¼, ¼). Each run begins with a rough one in PBEsol, which in a charged cell gives a BRMIX warning, as it starts from neutral atoms. Every run is a single point at a structure that r²SCAN relaxed in our DFT code, in a cell that a learned potential had quenched. A defect's structure is a minimum from a search about one site. It needn't be the lowest there, nor its charge the stable one. The cell has one defect for about 100 O, and a uniform background cancels any charge. Its O are matched to the perfect film's by the least movement, which also names any vacant site, and a distance from the defect is from the nearest of that site and its H. r²SCAN and LAK are meta-GGAs, and HSE06 is a screened hybrid. A shift is a core electron's binding energy, as XPS sees it, less its element's mean in the perfect cell. An initial-state shift has no hole, and is that of the depth of r²SCAN's 1s level, for the metals too. A shift with the hole comes from the cost in total energy of taking an electron from one atom's O 1s, In 3d, Ga 2p or Zn 2p shell and out of the cell, while the valence electrons relax, without spin, and the atoms and the other core electrons are held. That cost less the 1s level's depth is set against its mean over eight O, or two atoms of that metal, drawn at random from the perfect cell, and the difference is added to the initial-state shift. A defect's cell is aligned with the perfect one on the levels of the half of the atoms that lie furthest from the defect. The atoms described are any hydroxyl's O, the nearest metal to any H on metal and, where electrons are trapped, the nearby metal or pair of metals whose spheres gain most s electrons in r²SCAN. Beside an H, those must also match the metals that hold the electrons in our DFT code. If that leaves no O or no metal, the most changed one is added, which is that within 4 Å whose 1s level the defect moves most, up or down. In, Ga and Zn count as bonded to O within 2.65, 2.35 and 2.5 Å, and to H within 2.45, 2.2 and 2.25, and H to O within 1.3.", "film's_making": "The film is modelled by 8 cubic, periodic and stoichiometric cells of 174 atoms, with no surface and no hydrogen of their own. A learned potential cooled each from a melt, at 10 K/ps from 1,900 to 700 K, at no pressure. r²SCAN relaxed the cells to zero pressure, though a cube keeps a shear stress of about 1 GPa, and aged them: it put a vacancy (neutral, and +2) or a proton at each O, or a hydride beside each metal atom, relaxed, undid that and relaxed again, and kept any form that was over 0.04 eV lower with no O–O or metal–metal bond. A wider search can still find lower ones. A sputtered or ALD film isn't made so, and its structure may differ.", "known_errors": "An initial-state shift can have the wrong sign beside a defect: in our first 450 or so defects, r²SCAN's hole added 0.4 to 1.0 eV at a hydroxyl, and took 0.3 to 1.0 eV from a metal with trapped electrons, 0.2 ± 0.1 from a hydride's metal and 0.1 ± 0.2 from an O beside a vacancy. Beside a charged defect that was alone, with no free carriers, the shifts would be roughly 0.2 eV higher for each positive charge and lower for each negative one, which can be 100% of them, and that isn't added. The few drawn atoms leave the zero of the shifts with a hole unsure by about 0.04 eV, or 8% of a shift of 0.5 eV. In five defects' cells, a cutoff of 600 eV or four k-points moved r²SCAN's shifts by at most 0.01 eV, or 2% of their mean size. Between gases, such shifts were within about 5% of those of PySCF with all electrons, though each metal had only two or three gases. No larger cell was tried, and no second code has repeated a film.", "lab_check": "Against hydroxyls' measured O 1s shifts in eight crystalline hydroxides and oxyhydroxides, r²SCAN's were 14% (0.16 eV) off on average, mostly too small, which passes our bar of 25%. LAK's and HSE06's were 12% off. In amorphous InGaZnO₄, ZnGa₂O₄ and ZnAl₂O₄, seven separations of O 1s from a metal's line, less the same in that metal's own oxide, were 92% (0.23 eV) off in r²SCAN, which misses that bar, though the sources themselves scatter by 0.1 to 0.3 eV. The shifts of metal–metal bonds in GaSe and InSe had the right sign and were 33% too small, but are too few for a test. No shift at a vacancy or a hydride was checked.", "series": "XPS shifts: oxygen vacancies in amorphous Ga–Zn oxide (Ga:Zn = 5:1)", "cell": {"name": "cell 1, site 136", "atoms_with_no_defect": "Ga60 Zn12 O102", "side_Å": 12.77, "film's_density_g/cm³": 5.2}, "charge": "+2", "metals_about_the_vacant_site_in_the_perfect_film": "GaZn2", "atoms_within_4_Å_of_the_defect_or_described_below,_by_their_numbers_in_this_cell,_xyz_in_Å": "the vacant site: 0.00 0.00 0.00; Ga 20: -0.90 1.12 1.78; O 155: 0.92 0.81 2.33; O 133: -0.28 2.57 0.67; O 126: -2.56 0.91 0.68; O 137: -2.31 -1.55 -0.46; Zn 60: 1.94 -1.96 -0.76; Ga 46: 1.83 -0.75 2.13; Zn 68: -2.64 0.11 -1.24; O 101: -1.51 -0.54 2.48; O 81: 0.36 -2.81 -1.25; O 124: 2.92 -0.91 0.65; Ga 8: 1.45 2.91 0.02; O 170: -1.65 0.62 -2.82; Ga 33: -2.79 -1.24 1.32; O 89: 2.68 1.85 -0.77; O 80: 0.77 -2.23 2.57; Ga 59: -1.48 -2.84 -1.40; O 121: 2.81 -0.83 -2.05; O 93: -0.13 3.03 -2.12; Ga 4: 3.76 0.35 -1.02", "about_this_form": ["A wider search in r²SCAN has since found a lower form at this site and charge."], "atoms": [{"line": "O 1s of atom 124", "is": "the most changed O within 4 Å", "neighbours_(and_how_many_O_each_metal_has)": "Ga at 1.85 Å (4 O), Ga at 1.96 Å (4 O), Zn at 2.01 Å (4 O), Ga at 2.25 Å (5 O)", "from_the_defect_Å": 3.12, "in_the_perfect_film": "Ga at 1.83 Å (4 O), Ga at 1.93 Å (4 O), Ga at 2.13 Å (5 O), Zn at 2.24 Å (4 O)", "moved_from_there_Å": 0.07, "initial-state_shift_in_r²SCAN_eV": 0.9, "of_which_the_change_from_the_perfect_film_eV": 0.42, "shift_with_the_hole_eV": {"r²SCAN": 0.77, "LAK": 0.75, "HSE06": 0.79}}, {"line": "Ga 2p of atom 20", "is": "the most changed metal within 4 Å", "neighbours": "O at 1.90, 1.92, 1.93, 1.95 and 2.00 Å; nearest metal Ga at 2.89 Å", "from_the_defect_Å": 2.28, "in_the_perfect_film": "O at 1.88, 1.92, 1.93, 1.93 and 2.11 Å; nearest metal Zn at 2.81 Å", "moved_from_there_Å": 0.42, "initial-state_shift_in_r²SCAN_eV": 0.42, "of_which_the_change_from_the_perfect_film_eV": 0.57, "shift_with_the_hole_eV": {"r²SCAN": 0.35, "LAK": 0.37, "HSE06": 0.37}}], "other_atoms_within_4_Å": {"columns": "the atom (and its neighbours), its distance from the defect in Å, its initial-state shift in r²SCAN, and the change in that from the perfect film, in eV", "rows": ["O 155 (Ga3) 2.64 0.39 0.38", "O 133 (Ga3) 2.67 0.51 0.26", "O 126 (Ga3Zn) 2.80 0.15 0.24", "O 137 (Ga2Zn) 2.82 0.10 0.37", "Zn 60 (4 O) 2.86 0.47 0.54", "Ga 46 (4 O) 2.91 0.47 0.16", "Zn 68 (4 O) 2.92 0.47 0.38", "O 101 (Ga3) 2.95 0.02 0.17", "O 81 (Ga2Zn) 3.10 0.28 0.29", "Ga 8 (4 O) 3.26 0.04 0.06", "O 170 (Ga2Zn) 3.32 0.44 0.06", "Ga 33 (5 O) 3.33 -0.18 0.02", "O 89 (Ga3) 3.35 -0.34 0.13", "O 80 (Ga3) 3.48 0.06 -0.02", "Ga 59 (4 O) 3.49 0.31 0.15", "O 121 (Ga2Zn) 3.58 -0.40 0.07", "O 93 (Ga2) 3.70 -1.08 -0.01", "Ga 4 (5 O) 3.91 -0.11 0.13"]}, "initial-state_shifts_in_r²SCAN_of_the_cell's_101_O": {"mean_change_from_the_perfect_film_of_the_12_within_4_Å_eV": 0.2, "greatest_eV": {"here": 0.98, "at_the_same_sites_in_the_perfect_film": 0.94}, "number_over_+0.8_eV": {"here": 5, "at_the_same_sites_in_the_perfect_film": 3}}, "rough_addition_to_the_shifts_beside_the_defect_if_it_were_alone,_with_no_background_or_free_carriers,_as_a_point_charge_in_the_film's_calculated_static_permittivity_eV": 0.48, "mean_seconds_for_one_hole_on_16_vCPUs,_with_the_last_two_starting_from_r²SCAN's_orbitals": {"the start in PBEsol": 336, "r²SCAN": 415, "LAK": 402, "HSE06": 3467}, "run_times": ["r²SCAN ground state, with core levels and field gradients, in VASP, 2 runs (173 to 174 atoms): 538 to 551 s each on 16 vCPUs (Intel Xeon).", "single points with a core hole in r²SCAN, then LAK, then HSE06, in VASP, 2 runs (173 atoms): 4,431 to 4,813 s each on 16 vCPUs (AMD EPYC).", "LAK ground state, with core levels and field gradients, in VASP (173 atoms): 843 s on 16 vCPUs (AMD EPYC).", "HSE06 ground state, with core levels and field gradients, in VASP (173 atoms): 2,390 s on 16 vCPUs (AMD EPYC)."]}